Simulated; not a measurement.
{"formula": "C14H14CdO8", "space_group": "P-1", "property": "band gap under pressure", "method": {"name": "r²SCAN+rVV10, from cells of slightly less and more volume with the shape and atoms relaxed, at 0 K", "program": "dft", "known_error": "In our tests of r²SCAN on nine mostly stiff crystals without moments, the gap's dE/d ln V was on average 1.0 eV from the measured one and its dE/dP 7 meV per GPa, though a soft crystal's error per GPa can be many times that."}, "notes": ["Its molecules, chains or layers are only weakly bound to one another, so the modulus, and any slope per GPa, is rough.", "The remaining notes are on the crystal's structure and ground state.", "The gap in r²SCAN+rVV10 is typically 20 to 30% too narrow, by our tests."], "values": {"gap_slope_with_pressure_meV_per_GPa": -107, "gap_slope_with_log_volume_eV": 2.05, "least_direct_gap_slope_with_log_volume_eV": 1.38, "hydrostatic_bulk_modulus_GPa": 19.2}, "structure": {"cell": {"a": 6.884, "b": 8.092, "c": 12.956, "alpha": 90.99, "beta": 83.46, "gamma": 71}, "sites": [["Cd", "2i", 0.1218, 0.2712, 0.0175], ["H", "2i", 0.0569, 0.8345, 0.4541], ["H", "2i", 0.0811, 0.6733, 0.6142], ["H", "2i", 0.077, 0.4704, 0.2483], ["H", "2i", 0.1457, -0.0034, 0.8699], ["H", "2i", 0.136, 0.0419, 0.6929], ["H", "2i", 0.2107, -0.0008, 0.3385], ["H", "2i", 0.3088, 0.6737, 0.0585], ["H", "2i", 0.3827, -0.0317, 0.8863], ["H", "2i", 0.2618, 0.6692, 0.7817], ["H", "2i", 0.2215, 0.8387, 0.9964], ["H", "2i", 0.3102, 0.4688, 0.7091], ["H", "2i", 0.3062, 0.8151, 0.2468], ["H", "2i", 0.3713, 0.7706, 0.4276], ["H", "2i", 0.3842, 0.6315, 0.5936], ["C", "2i", 0.0703, 0.3382, 0.3903], ["C", "2i", 0.0931, 0.1789, 0.5523], ["C", "2i", 0.1565, 0.4167, 0.3139], ["C", "2i", 0.1762, 0.266, 0.4746], ["C", "2i", 0.1983, 0.1107, 0.6336], ["C", "2i", 0.232, 0.0642, 0.1806], ["C", "2i", 0.2884, 0.4449, 0.8703], ["C", "2i", 0.3122, 0.9459, 0.266], ["C", "2i", 0.3523, 0.5294, 0.7758], ["C", "2i", 0.3574, 0.4241, 0.3182], ["C", "2i", 0.3751, 0.2806, 0.481], ["C", "2i", 0.3938, 0.129, 0.6409], ["C", "2i", 0.4638, 0.3602, 0.4008], ["C", "2i", 0.4805, 0.2129, 0.5666], ["O", "2i", 0.0442, 0.1019, 0.1687], ["O", "2i", 0.093, 0.4719, 0.8891], ["O", "2i", 0.1838, 0.7451, 0.0316], ["O", "2i", 0.2372, 0.0087, 0.9196], ["O", "2i", 0.3545, 0.1222, 0.1239], ["O", "2i", 0.4143, 0.3491, 0.9235], ["O", "2i", 0.4326, 0.4973, 0.2353], ["O", "2i", 0.4827, 0.0587, 0.7254]], "relaxed_in": "r²SCAN+rVV10", "starting_structure": "a measured one from the Crystallography Open Database"}, "ground_state": {"method": "r²SCAN+rVV10", "program": "dft", "energy_above_hull_meV_per_atom": 173, "band_gap_eV": 3.18, "magnetic_order": "none"}, "notes_on_the_results": {"notes": ["With 2% less and more volume (steps of 0.02 in ln V), and the shape and atoms relaxed, the pressure changes by +0.41 and −0.36 GPa, which is a bulk modulus of 19.2 GPa. Each 1% of volume changes a by 0.25%, b by 0.50% and c by 0.34%, and the angles too.", "The r²SCAN+rVV10 gap changes by −44 meV when squeezed and by +38 meV when stretched, so dE/d ln V is 2.05 eV and dE/dP is −106.8 meV per GPa.", "The least direct gap changes by −30 meV when squeezed and by +25 meV when stretched, so its dE/d ln V is 1.38 eV and its dE/dP is −71.7 meV per GPa."]}, "run_times": {"this_property": ["r²SCAN+rVV10 relaxation in a fixed cell, 11 runs (74 atoms, 72 k-points): from 68 s (1 step) to 5.5 min (10 steps) on 16 vCPUs, summing to 35 min.", "r²SCAN+rVV10 single point with band energies, 3 runs (74 atoms, 18 k-points, bands at 39 k-points): 15 to 36 s each on 16 vCPUs, summing to 68 s.", "Together these used 9.5 vCPU-hours."]}}